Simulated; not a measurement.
{"formula": "Ag2MgSnS4", "space_group": "I-4", "property": "lattice thermal conductivity", "of": {"temperature_K": 300}, "method": {"name": "the phonons' Boltzmann equation with three-phonon, four-phonon and isotope scattering, and wave-like tunnelling between branches, on forces from r²SCAN", "program": "The DFT code, phono3py 4.13 and FourPhonon 1.3, with our own scripts for the force constants", "known_error": "In our test of r²SCAN near 300 K on 7 crystals with such strongly damped phonons, it was typically a factor of 1.4 from the measured value, and mostly too low."}, "notes": ["The crystal is taken as perfectly ordered, and any mixing of its elements on one kind of site, as in a solid solution, would usually lower the conductivity, and greatly if their masses differ widely.", "The conductivity is a mean over directions, for the perfect lattice as it is at 0 K, whether or not that survives to this temperature.", "The force constants were fitted to the forces in 178 randomly displaced supercells, with Born charges found by perturbation theory with r²SCAN.", "The strongest bonds set the cubic forces' share, which says little of a loosely held atom.", "The carriers' medians are weighted by the heat that each mode carries, and that of the free path needn't be the product of the other two. These medians follow whichever modes still carry the heat, so more scattering can raise them.", "Branches are counted from the lowest at each wavevector.", "The phonons' mesh has 1,210 wavevectors, and a listed mode's share of the heat is that of all its equivalent wavevectors together. The modes nearest Γ also stand for the longer waves that the mesh misses, so their shares, and those of the lowest frequencies, depend on the mesh. The four-phonon rates are sampled at random, so the lifetime and share of a mode that is scattered mostly that way can be far off.", "Tunnelling between branches is in the conductivity, and is left out of the shares of the heat and of the medians.", "The grains' walls are taken to scatter every phonon. The values by axis within one grain have the bulk crystal's tunnelling.", "An element's sites are numbered in the order in which the structure lists them.", "Wavevectors q are in the reciprocal axes of the conventional cell.", "The values leave out spin–orbit coupling.", "The remaining notes are on the crystal's structure and ground state.", "r²SCAN puts Cu's and Ag's filled d levels too high, so such a compound's gap is typically 0.6 to 1.1 eV too narrow, and can close."], "caution": "Some of these results are doubtful; see the notes after them.", "values": {"conductivity_W_per_m_K": 0.74, "conductivity_by_axis_W_per_m_K": {"a": 0.75, "b": 0.75, "c": 0.71}, "isotopically_pure_conductivity_W_per_m_K": 0.74, "conductivity_in_100_nm_grains_W_per_m_K": 0.58, "conductivity_by_axis_within_one_100_nm_grain_W_per_m_K": {"a": 0.6, "b": 0.6, "c": 0.54}, "frequency_below_which_heat_is_carried_in_100_nm_grains_cm-1": {"50%": 29, "90%": 104}, "percent_of_heat_by_the_lowest_three_branches_in_100_nm_grains": 62, "lattice_thermal_diffusivity_mm2_per_s": 0.46, "isochoric_heat_capacity_MJ_per_m3_K": 1.59, "heat_carriers": {"median_free_path_nm": 17, "median_speed_km_per_s": 1.6, "median_lifetime_ps": 10.0, "percent_of_heat_capacity_that_carries_half_the_heat": 0.49}, "frequency_below_which_heat_is_carried_cm-1": {"50%": 23, "90%": 93}, "percent_of_heat_by_frequency_cm-1": {"0 to 25": 54, "25 to 50": 27, "50 to 75": 7, "75 to 100": 4, "100 to 125": 2, "125 to 150": 0, "150 to 175": 1, "175 to 200": 0, "200 to 225": 1, "over 225": 5}, "percent_of_heat_by_branch": {"1": 31, "2": 26, "3": 13, "4": 4, "5": 8, "6": 3, "7 to 24": 13}, "modes_that_carry_the_most_heat": [{"branch": 2, "at": "q = (1/11, 0, 0)", "equivalent_wavevectors": 4, "frequency_cm-1": 11, "speed_km_per_s": 2.0, "lifetime_ps": 83, "percent_of_heat": 6.5}, {"branch": 3, "at": "q = (0, 0, 1/5)", "equivalent_wavevectors": 2, "frequency_cm-1": 23, "speed_km_per_s": 3.6, "lifetime_ps": 33, "percent_of_heat": 5.3}, {"branch": 1, "at": "q = (1/11, 0, 1/5)", "equivalent_wavevectors": 8, "frequency_cm-1": 11, "speed_km_per_s": 1.4, "lifetime_ps": 71, "percent_of_heat": 5.0}, {"branch": 1, "at": "q = (1/11, 0, 0)", "equivalent_wavevectors": 4, "frequency_cm-1": 10, "speed_km_per_s": 1.9, "lifetime_ps": 58, "percent_of_heat": 4.3}, {"branch": 3, "at": "q = (1/11, 0, 0)", "equivalent_wavevectors": 4, "frequency_cm-1": 21, "speed_km_per_s": 3.9, "lifetime_ps": 14, "percent_of_heat": 4.0}, {"branch": 2, "at": "q = (1/11, 0, 1/5)", "equivalent_wavevectors": 8, "frequency_cm-1": 19, "speed_km_per_s": 2.1, "lifetime_ps": 18, "percent_of_heat": 2.9}, {"branch": 1, "at": "q = (1/11, 1/11, 1/5)", "equivalent_wavevectors": 8, "frequency_cm-1": 14, "speed_km_per_s": 1.7, "lifetime_ps": 31, "percent_of_heat": 2.8}, {"branch": 2, "at": "q = (1/11, 1/11, 1/5)", "equivalent_wavevectors": 8, "frequency_cm-1": 15, "speed_km_per_s": 1.6, "lifetime_ps": 29, "percent_of_heat": 2.5}], "heat_capacity_weighted_anharmonic_linewidth_percent_of_frequency": 4.9, "cubic_forces_at_classical_thermal_displacements_percent_of_harmonic": 23, "four_phonon_percent_of_heat_carrying_phonons_scattering": 34, "tunnelling_percent_of_conductivity": 16}, "structure": {"cell": {"a": 5.84, "c": 11.214}, "sites": [["Ag", "2a", 0, 0, 0], ["Ag", "2c", 0, 0.5, 0.25], ["Mg", "2b", 0, 0, 0.5], ["Sn", "2d", 0, 0.5, 0.75], ["S", "8g", 0.2306, 0.254, 0.6254]], "relaxed_in": "r²SCAN", "starting_structure": "a calculated one from the Alexandria database"}, "ground_state": {"method": "r²SCAN", "program": "dft", "energy_above_hull_meV_per_atom": 5, "magnetic_order": "none"}, "notes_on_the_results": {"notes": ["The conductivity would be 55% higher without four-phonon scattering, and unchanged in the relaxation-time approximation.", "Our own correction for the longest sound waves, which phono3py's mesh samples poorly, gives 13% of the conductivity.", "Tunnelling isn't calculated again for the mean values without four-phonon scattering, with one isotope of each element and in grains, but is held at 0.12 W/(m K).", "By the fitted force constants, the lowest optical mode at Γ is 32 cm⁻¹, moving the atoms mostly perpendicular to c, with 82% of its kinetic energy on Ag (42% on Ag1 and 40% on Ag2) and 13% on S; and the lowest mode of the waves that double the cell, at the zone-boundary point q = (0, 0, 1), is 32 cm⁻¹, moving the atoms mostly perpendicular to c, with 85% of its kinetic energy on Ag (47% on Ag2 and 38% on Ag1) and 13% on S. Under 40 cm⁻¹ the fit can be off by tens of cm⁻¹, and can hide a weak instability.", "At 300 K its phonons are strongly damped. Heat then also shifts their frequencies, which is left out, and can change the value by a third or more.", "A separate calculation of its harmonic spectrum, by frozen waves, found no imaginary mode at its own wavevectors."]}, "run_times": {"this_property": ["Drawing of randomly displaced supercells: 2 s on 4 vCPUs (AMD EPYC).", "r²SCAN single point, 96 runs: from 7 s (40 atoms, 9 k-points) to 22 s (24 atoms, 32 k-points) on 16 vCPUs, summing to 17 min.", "r²SCAN single point, 86 runs: from 12 s (24 atoms, 9 k-points) to 28 s (32 atoms, 9 k-points) on 4 vCPUs (AMD EPYC), summing to 29 min.", "r²SCAN DFPT permittivity and Born charges with their ground state (8 atoms, 128 k-points, further k-points of its own for the field's response): 29 s on 16 vCPUs (AMD EPYC).", "phono3py and FourPhonon, phonon Boltzmann transport with three-phonon scattering and randomly sampled four-phonon processes, after a fit of force constants to given forces (8 atoms, 1,210 three-phonon q-points): 2.2 min on 16 vCPUs (Intel Xeon).", "Together these used 7.2 vCPU-hours."]}}